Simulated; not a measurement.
{"formula": "ScMgAgAl", "space_group": "F-43m", "property": "relaxed structure and formation energy", "method": {"name": "r²SCAN", "program": "dft", "known_error": "On alloys and other crystals with few anions or none in our tests, it missed measured formation enthalpies by 0.05 eV per atom and volumes by 1.5% on average. Its competing phases and elements may have used any of our builds. Put on one zero, their energies agreed within 0.13 meV per atom in nine of ten, but about one magnetic run in fifty ended in another state."}, "notes": ["A learned potential took the relaxation's first steps, and DFT finished it. No distortion of lower symmetry was looked for, except any that an order of spins or orbitals brings, so the crystal may be unstable against one.", "The hull is built from a list of measured and predicted phases of these elements, in the same method. Most of those were relaxed by a learned potential and then loosely by DFT, which in a few left the potential's cell as it was.", "In our tests the cohesive energies of 22 transition metals missed by 0.4 eV per atom on average, and a compound carries its elements' errors in proportion.", "The states at the Fermi level are averaged over about 0.1 eV.", "The formation energy is relative to hcp Sc (ferromagnetic in r²SCAN, unlike the real metal; the moments lower that metal by about 40 meV per Sc atom), hcp Mg, fcc Ag and fcc Al.", "Our list of phases has no other structure of this formula, so none was compared."], "structure": {"cell": {"a": 6.712}, "sites": [["Sc", "4a", 0, 0, 0], ["Mg", "4b", 0.5, 0.5, 0.5], ["Ag", "4c", 0.25, 0.25, 0.25], ["Al", "4d", 0.75, 0.75, 0.75]], "relaxed_in": "r²SCAN", "before_relaxation": {"source": "a calculated one from the Alexandria database", "space_group": "F-43m", "cell": {"a": 6.745}, "sites": [["Sc", "4a", 0, 0, 0], ["Mg", "4b", 0.5, 0.5, 0.5], ["Ag", "4c", 0.25, 0.25, 0.25], ["Al", "4d", 0.75, 0.75, 0.75]]}}, "values": {"formation_energy_eV_per_atom": -0.281, "energy_above_hull_meV_per_atom": 64, "cohesive_energy_eV_per_atom": 3.33, "band_gap_eV": 0.0, "states_at_fermi_level_per_eV_per_atom": 0.35, "unenhanced_sommerfeld_coefficient_mJ_per_K2_per_mol_of_atoms": 0.83, "density_g_per_cm3": 4.48, "volume_Å3_per_atom": 18.9, "magnetic_order": "none", "dimensions_of_bonding": 3, "is_polar": false, "nearest_neighbours_Å": {"Mg–Ag": 2.91, "Sc–Ag": 2.91, "Sc–Al": 2.91}, "neighbours": {"Sc": "4 Ag at 2.91 Å, 4 Al at 2.91 Å and 6 Mg at 3.36 Å", "Mg": "4 Ag at 2.91 Å, 4 Al at 2.91 Å and 6 Sc at 3.36 Å", "Ag": "4 Mg at 2.91 Å, 4 Sc at 2.91 Å and 6 Al at 3.36 Å", "Al": "4 Sc at 2.91 Å, 4 Mg at 2.91 Å and 6 Ag at 3.36 Å"}, "lowest_mixture_of_other_formulas": [{"formula": "MgAg", "space_group": "Pm-3m", "share_of_atoms": 0.5, "formation_energy_eV_per_atom": -0.211, "structure_is_from": "the Materials Project"}, {"formula": "ScAl", "space_group": "Pbam", "share_of_atoms": 0.5, "formation_energy_eV_per_atom": -0.479, "structure_is_from": "OQMD"}], "energy_above_that_mixture_meV_per_atom": 64}, "notes_on_the_results": {"notes": ["No lower state came from starting with parallel or opposed spins."]}, "run_times": {"relaxation_and_ground_state": ["The learned potential PET-MAD, first guess at the structure, which DFT may not use (4 atoms): 8 s on 4 vCPUs (AMD EPYC).", "r²SCAN single point, 8 runs: from 5 s (4 atoms, 432 k-points, light settings) to 17 s (8 atoms, 256 k-points, spin-polarised, light settings) on 4 vCPUs (AMD EPYC), summing to 67 s.", "r²SCAN relaxation, 2 runs (4 atoms, 4 steps): 9 s (8×8×8 k-mesh) and 13 s (14×14×14 k-mesh) on 4 vCPUs (AMD EPYC).", "r²SCAN single point with band energies (4 atoms, 9×9×9 k-mesh, bands at 108 k-points): 10 s on 4 vCPUs (AMD EPYC).", "Together these used 7.1 vCPU-minutes."]}}